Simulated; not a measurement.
{"formula": "Mg3Zn2Sn", "space_group": "P4/mmm", "property": "optical response and colour of a metal", "method": {"name": "r²SCAN", "program": "dft", "known_error": "In our tests on 21 metals, its reflectance near 633 nm missed the measured one by 4 percentage points in the median, but by 19 to 28 in copper, TiN and AuAl₂, and in an earlier test by 38 in VN."}, "notes": ["The spectrum is that of independent particles, without local fields or spin–orbit coupling. The free electrons' damping isn't calculated, but taken as 0.1 eV. The transitions between bands are smeared by 0.1 eV, and their lifetimes, which would smooth peaks and dips, are left out.", "A reflectance is a flat surface's at normal incidence, and the colour is that of its mirror reflection in daylight. They and ε are means over polarisations. The film is free-standing and has that mean ε, and the sunlight is AM1.5G. The sphere is far smaller than the wavelength, and a value for a range is a mean over photon energy. The dip is the lowest clear local minimum from 390 to 750 nm, and its place is only rough.", "The lowest plasmon is taken as the first energy at which ε₁ rises through zero with an ε₂ under 2, or under 5 if that zero is sharp. The strongest peak of energy loss can lie far higher. Over 8 eV ε₁ often grazes zero, so the plasmon can be many eV wide, and another zero could have counted. Its energy hasn't been tested against measurement."], "structure": {"cell": {"a": 3.299, "c": 10.71}, "sites": [["Mg", "1a", 0, 0, 0], ["Mg", "2g", 0, 0, 0.2982], ["Zn", "2h", 0.5, 0.5, 0.1451], ["Sn", "1d", 0.5, 0.5, 0.5]], "relaxed_in": "r²SCAN", "starting_structure": "a calculated one from the Alexandria database"}, "values": {"unscreened_plasma_energy_of_free_electrons_eV": 8.74, "least_unscreened_plasma_energy_over_polarisations_eV": 7.74, "polarisation_of_plasmon_and_onset": "across c", "lowest_plasmon_eV": 12.28, "interband_onset_eV": null, "reflectance_percent": {"450 nm": 80, "550 nm": 72, "633 nm": 77, "650 nm": 80}, "permittivity_at_633_nm": {"ε1": -17, "ε2": 13}, "dip_in_reflectance": {"wavelength_nm": 560, "reflectance_percent": 72}, "interband_ε2": {"0.5 eV": 80, "0.75 eV": 46, "1 eV": 63, "1.25 eV": 29, "1.5 eV": 15, "2 eV": 14, "3 eV": 9.1, "5 eV": 2.1}, "plasmonic_quality_−ε1/ε2_at_633_nm": 1.3, "colour_CIELAB": {"L*": 89, "a*": 3, "b*": -4, "C*": 5}, "sunlight_absorbed_by_an_opaque_piece_percent": 15, "daylight_through_a_10_nm_film_percent": 18, "width_of_hyperbolic_range_eV": 0.0, "absorption_of_a_small_sphere_in_water_um2_per_um3": {"400 to 700 nm": 8.5, "700 to 1350 nm": 1.1}, "mean_interband_ε2_from_800_to_2500_nm": 45}, "ground_state": {"method": "r²SCAN", "program": "dft", "energy_above_hull_meV_per_atom": 153, "magnetic_order": "none"}, "notes_on_the_results": {"notes": ["The free electrons' plasma energy is 8.74 eV (9.2 across c and 7.7 along c). The plasmon is given for light polarised across c, where the crystal conducts best. With the transitions between bands, the lowest plasmon lies at 12.28 eV, where that polarisation's ε₁ rises through zero and ε₂, with the free electrons' part, is 0.28.", "Up to 8 eV, the mean ε₂ of the transitions between bands has a local peak of 21 at 2.3 eV. For light polarised across c, the ε₂ of the transitions between bands is already over 1 at 0.3 eV, the lowest energy that is looked at, so no onset is given. A clear window, in which it stays under 1 just above the plasmon, is looked for only where the plasmon lies under 5 eV.", "At 633 nm, by axis, ε is −20 + 10i across c and −11 + 20i along c. Depending on the polarisation, it reflects 83% across c and 66% along c, a contrast of 18 points by the unrounded values.", "The absorption of a small sphere of it in water has no strong, clear peak between 0.5 and 5 eV, but rises to 85 μm² per μm³ by 5 eV. The sphere's plasmon needs ε₁ near −3.5 and a small ε₂."]}, "run_times": {"this_property": ["r²SCAN single point with independent-particle optics (6 atoms, 484 k-points, 242-point k-mesh for the optics, 71 bands, k·p interpolation between the k-points): 28 s on 4 vCPUs (AMD EPYC)."]}}